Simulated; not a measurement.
{"formula": "Y2Ir3Si5", "space_group": "Ibam", "property": "electric field gradients and quadrupole couplings", "method": {"name": "r²SCAN", "program": "dft", "known_error": "These runs use's own PAW data, which differ from the ground state's."}, "notes": ["The gradients are for atoms at rest. Vzz is the tensor's principal value of largest size. A coupling is the size of eQVzz/h, for the isotope's tabulated quadrupole moment Q (Stone, IAEA, INDC(NDS)-0833, 2021). A site's number counts its element's sites in the structure's order.", "Spin–orbit coupling is left out, which can move the gradients at and beside Ir. In our tests it moved some heavy elements' by next to nothing, and Bi's in Bi₂Se₃ by over half."], "caution": "Some of these results are doubtful; see the notes after them.", "structure": {"cell": {"a": 9.944, "b": 11.412, "c": 5.817}, "sites": [["Y", "8j", 0.2293, 0.3694, 0], ["Ir", "4a", 0, 0, 0.25], ["Ir", "8j", 0.1146, 0.6394, 0], ["Si", "4b", 0.5, 0, 0.25], ["Si", "8g", 0, 0.2268, 0.25], ["Si", "8j", 0.1547, 0.106, 0]], "relaxed_in": "r²SCAN", "starting_structure": "a calculated one from the Materials Project"}, "values": {"sites": {"Y": {"Vzz_1e21_V_per_m2": 3.89, "asymmetry": 0.67}, "Ir1": {"Vzz_1e21_V_per_m2": -17.9, "asymmetry": 0.61, "Vzz_axis": "along a", "isotope": "191Ir", "quadrupole_coupling_size_MHz": 354, "highest_NQR_line_MHz": 188}, "Ir2": {"Vzz_1e21_V_per_m2": -8.55, "asymmetry": 0.25, "Vzz_axis": "at 51° to its shortest bond (to Si)", "isotope": "191Ir", "quadrupole_coupling_size_MHz": 169, "highest_NQR_line_MHz": 85.3}, "Si1": {"Vzz_1e21_V_per_m2": 2.31, "asymmetry": 0.15}, "Si2": {"Vzz_1e21_V_per_m2": 3.18, "asymmetry": 0.78}, "Si3": {"Vzz_1e21_V_per_m2": -3.67, "asymmetry": 0.52}}}, "ground_state": {"method": "r²SCAN", "program": "dft", "energy_above_hull_meV_per_atom": 0, "magnetic_order": "none"}, "notes_on_the_results": {"notes": ["By Löwdin's projections in the DFT code, Ir1's d orbitals hold 8.08 electrons, and dxy + dx²−y² − (dxz + dyz)/2 − dz² is −0.13, with z along the axis of Vzz; Ir2's d orbitals hold 8.14 electrons, and dxy + dx²−y² − (dxz + dyz)/2 − dz² is +0.07, with z along the axis of Vzz. These counts move charge from anions to cations, so they compare only between sites with like neighbours, and to about 0.03 electron. A positive imbalance makes Vzz more positive, but uneven p orbitals, which aren't counted, often outweigh it.", "The gradient at Ir1 and Ir2 is less sure than the known error says.", "At Y, Si1, Si2 and Si3, a coarser mesh of k-points may change the gradient by up to a quarter, or by 0.04 × 10²¹ V/m² where it is small."]}, "run_times": {"this_property": ["r²SCAN single point with electric field gradients (20 atoms, 576 k-points): 2.0 min on 4 vCPUs (Intel Xeon).", "r²SCAN single point with electric field gradients on a coarser k-mesh as a check (20 atoms, 288 k-points): 39 s on 4 vCPUs (Intel Xeon).", "r²SCAN single point (20 atoms, 288 k-points): 18 s on 16 vCPUs (AMD EPYC).", "Together these used 16 vCPU-minutes."]}}